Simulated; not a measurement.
{"material": "amorphous SiO₂/largely crystalline HfO₂ with an oxide layer of Mg", "family": "dipole layers between amorphous silica and largely crystalline hafnia", "design": {"dopant": "Mg", "codopant": null, "share": 50}, "added_cations_1e14_per_cm2": {"Mg": 7.26}, "method": "Learned potentials made this structure. NEP89 quenched the two films, and PET-MAD relaxed them, and then, with every mass set to 25 u, melted the middle of the stack at 5000 K, held it at 3200 K for 4.5 ps, cooled it to 1400 K in 9 ps and then to 100 K, and relaxed it. r²SCAN at 500 eV (PAW, Γ point, dipole correction) then relaxed it for up to 12 steps, towards 0.12 eV/Å. Atoms tagged 0 stayed where the potentials put them, and those tagged 2 moved as one body. A threshold shift is the vacuum step of a blank, which is the same stack with a layer of HfO₂, less this stack's.", "check_against_measurements": "This method missed its check: for six elements, differences between mean shifts were 0.32 V off, where 0.25 was allowed and predicting no change gives 0.44. That supports a large change's direction, and not its size. The other quantities are unchecked.", "limits": "There is no silicon channel, gate metal or fixed charge, and the layer was put at the interface by hand. The potentials have no explicit long-range electrostatics. PET-MAD's energies favour large dipoles more than r²SCAN's do, so it probably exaggerates differences between layers. The slab's free faces can set its gap.", "note": "This is one small glass. Its step scatters by about 0.8 V from glass to glass, so only the mean of many is a prediction. A state's shares are as the DFT code divides it among the atoms, and another division would give other shares.", "caution": "Some of these results are doubtful; see the notes after them.", "zero_of_the_shifts": "The blank only adds HfO₂ to HfO₂, which should shift nothing, yet its vacuum step lies 0.26 ± 0.05 V from that of the stack with no layer, for an unknown cause. So the zero of these shifts is unsure by about that much, and those from the blank were mostly more negative than the measured ones.", "threshold_shift_of_all_cells_V": {"mean": -0.404, "standard_error": 0.085, "cells": 128, "mean_from_the_stack_with_no_layer": -0.139}, "r2SCAN": {"vacuum_step_hafnia_less_silica_eV": 0.344, "slab_gap_eV": 3.353, "highest_filled_state_shares": {"O": 0.93, "Si": 0.0, "Hf": 0.01, "Mg": 0.06}, "lowest_empty_state_shares": {"O": 0.67, "Si": 0.22, "Hf": 0.01, "Mg": 0.09}, "threshold_shift_V": -1.092, "largest_force_left_eV_per_angstrom": 0.115, "dopants": {"Mg": {"effective_coordination_number": 3.83, "oxygen_bond_angstrom": 1.999, "share_of_its_oxygens_on_Si": 0.7, "share_of_its_oxygens_on_Hf": 0.35}}, "Si_O_Si_bridges": 37, "oxygens_on_one_Si": 21, "O_O_bonds": 0}, "structure_from_the_learned_potentials": {"cell_angstrom": [10.5, 10.5, 28.0], "elements": "O Si Si O Si Si O O O O O O O O Si Si O Si O O Si O Si O O O O O O O O O Si Si Si Si O Si O O O O O O O O O Si Si Si O O Si O Si Si Si O O Si O Si O O O O O O O O Si O O O O Hf O Hf Hf O O Hf O O Hf O O O O O O O O O Hf O O O O Hf Hf O Hf Hf Hf O O Hf O Hf O O Hf Hf Hf O Hf O Hf Hf O Hf O O O O O O O O O O O O Hf O O Hf O O Hf Hf O O Mg Mg O O O Mg Mg Mg Mg O Mg Mg O O O O", "tags": "0011110101001001111010101000011110000011100111111000010001011110000010012121122121112112222211121212122112222122222112121111111221211112222112121111111111111111", "positions_angstrom": [[3.792, 8.636, 7.635], [7.759, 6.128, 5.902], [9.918, 1.117, 9.464], [5.478, 9.513, 12.319], [0.038, 8.778, 8.902], [1.738, 10.115, 10.824], [2.529, 9.743, 5.706], [4.238, 4.976, 9.819], [0.84, 8.974, 7.509], [9.688, 7.376, 9.079], [9.82, 1.981, 8.037], [0.315, 0.647, 6.017], [9.535, 10.044, 9.112], [5.934, 2.507, 5.611], [5.158, 8.145, 8.376], [6.508, 0.813, 15.819], [0.106, 7.432, 12.263], [3.183, 1.228, 9.048], [3.678, 9.31, 14.752], [5.305, 6.587, 7.994], [1.23, 1.938, 14.306], [7.894, 6.068, 7.513], [4.45, 3.511, 10.499], [7.062, 10.428, 5.565], [6.133, 1.671, 17.178], [6.581, 5.103, 5.453], [7.075, 1.338, 7.763], [5.059, 8.904, 5.328], [7.426, 7.683, 5.493], [5.041, 8.425, 9.938], [1.23, 8.813, 9.99], [6.14, 0.317, 10.12], [5.29, 5.011, 15.431], [0.003, 4.905, 6.04], [1.467, 10.311, 6.79], [2.9, 5.617, 5.835], [6.392, 8.9, 7.633], [5.436, 4.038, 5.919], [4.423, 3.661, 12.078], [3.394, 0.77, 16.621], [8.96, 1.806, 10.54], [0.161, 3.307, 5.887], [8.515, 2.015, 5.714], [5.965, 2.903, 9.917], [0.7, 1.602, 15.774], [10.048, 5.782, 14.257], [3.198, 2.601, 9.92], [0.629, 6.816, 13.649], [6.061, 1.488, 9.015], [7.073, 1.446, 6.145], [10.377, 5.223, 7.639], [4.625, 1.343, 8.343], [3.629, 8.592, 5.999], [8.783, 5.136, 9.879], [6.535, 8.962, 5.994], [9.963, 1.967, 6.417], [4.356, 5.309, 8.258], [1.696, 9.895, 12.342], [9.2, 5.596, 5.319], [3.687, 0.381, 15.036], [3.374, 10.49, 10.261], [5.125, 9.768, 10.84], [0.952, 0.923, 10.146], [1.372, 5.433, 5.367], [4.016, 4.548, 5.248], [2.956, 5.472, 7.46], [5.168, 4.098, 7.534], [2.117, 0.875, 7.864], [0.861, 8.117, 14.67], [3.246, 7.139, 5.427], [9.157, 5.873, 8.492], [9.27, 6.747, 17.335], [4.283, 7.49, 22.752], [1.428, 3.524, 14.1], [0.786, 10.304, 22.708], [5.896, 10.476, 18.639], [4.438, 9.194, 19.028], [0.785, 3.684, 21.218], [4.286, 8.936, 21.23], [9.653, 9.251, 17.033], [6.038, 5.099, 20.736], [2.429, 5.211, 18.543], [6.533, 9.866, 16.628], [4.234, 1.209, 18.89], [4.285, 3.684, 21.22], [5.472, 4.422, 16.962], [2.371, 8.738, 17.034], [6.037, 10.349, 20.746], [0.784, 5.05, 22.693], [7.783, 10.304, 22.707], [7.787, 5.051, 22.693], [2.536, 5.098, 20.737], [7.648, 7.855, 14.909], [9.178, 1.657, 17.996], [2.691, 10.219, 18.45], [7.783, 2.246, 22.748], [6.654, 7.036, 17.841], [7.783, 7.491, 22.751], [10.026, 4.19, 16.845], [6.034, 6.346, 22.323], [8.602, 1.291, 13.061], [4.283, 2.244, 22.751], [0.785, 8.938, 21.233], [0.433, 2.5, 17.499], [9.522, 5.13, 18.553], [2.536, 2.57, 20.935], [9.535, 7.823, 20.941], [7.785, 8.937, 21.232], [9.534, 10.35, 20.751], [5.803, 5.512, 18.667], [6.034, 7.823, 20.94], [2.534, 10.35, 20.748], [9.534, 6.345, 22.323], [9.533, 1.103, 22.332], [2.535, 6.346, 22.323], [0.828, 9.049, 19.097], [7.843, 8.182, 16.788], [0.785, 2.246, 22.747], [9.672, 10.434, 18.664], [6.034, 1.099, 22.33], [0.77, 6.377, 18.928], [0.598, 7.754, 17.473], [7.659, 6.85, 12.299], [4.265, 3.853, 19.113], [0.668, 3.837, 19.14], [4.541, 6.442, 15.404], [7.712, 4.418, 19.038], [9.534, 2.571, 20.937], [4.289, 10.302, 22.704], [0.052, 1.368, 13.318], [4.286, 5.05, 22.693], [1.784, 6.213, 16.581], [2.43, 3.54, 17.212], [1.115, 0.955, 18.611], [2.909, 7.586, 15.347], [9.536, 5.098, 20.735], [6.033, 2.571, 20.936], [7.784, 3.685, 21.218], [2.536, 7.824, 20.94], [3.993, 6.361, 18.616], [4.253, 2.666, 17.472], [2.535, 1.101, 22.33], [7.76, 9.538, 19.024], [0.785, 7.49, 22.752], [3.04, 4.356, 13.461], [9.134, 6.76, 11.187], [5.224, 0.979, 14.796], [2.167, 6.181, 13.768], [4.371, 3.826, 14.777], [7.136, 8.56, 13.058], [5.882, 3.334, 13.477], [8.069, 6.106, 14.054], [7.942, 3.48, 10.706], [7.457, 2.838, 12.471], [0.058, 9.348, 13.179], [0.76, 4.809, 15.464], [7.765, 1.186, 14.896], [2.698, 1.245, 14.088], [6.647, 4.882, 14.57], [8.647, 9.872, 12.738]]}, "structure_after_r2SCAN": {"cell_angstrom": [10.5, 10.5, 28.0], "elements": "O Si Si O Si Si O O O O O O O O Si Si O Si O O Si O Si O O O O O O O O O Si Si Si Si O Si O O O O O O O O O Si Si Si O O Si O Si Si Si O O Si O Si O O O O O O O O Si O O O O Hf O Hf Hf O O Hf O O Hf O O O O O O O O O Hf O O O O Hf Hf O Hf Hf Hf O O Hf O Hf O O Hf Hf Hf O Hf O Hf Hf O Hf O O O O O O O O O O O O Hf O O Hf O O Hf Hf O O Mg Mg O O O Mg Mg Mg Mg O Mg Mg O O O O", "tags": "0011110101001001111010101000011110000011100111111000010001011110000010012121122121112112222211121212122112222122222112121111111221211112222112121111111111111111", "positions_angstrom": [[3.792, 8.636, 7.635], [7.759, 6.128, 5.902], [9.853, 1.129, 9.46], [5.306, 9.572, 12.314], [0.023, 8.791, 8.9], [1.668, 10.162, 10.828], [2.529, 9.743, 5.706], [4.209, 4.993, 9.812], [0.84, 8.974, 7.509], [9.674, 7.39, 9.038], [9.82, 1.981, 8.037], [0.315, 0.647, 6.017], [9.504, 10.048, 9.097], [5.934, 2.507, 5.611], [5.158, 8.145, 8.376], [6.22, 0.994, 15.753], [-0.081, 7.6, 12.17], [3.179, 1.243, 9.032], [3.442, 9.496, 14.679], [5.305, 6.587, 7.994], [0.999, 2.125, 14.187], [7.894, 6.068, 7.513], [4.39, 3.525, 10.488], [7.062, 10.428, 5.565], [5.821, 1.884, 17.066], [6.581, 5.103, 5.453], [7.075, 1.338, 7.763], [5.059, 8.904, 5.328], [7.426, 7.683, 5.493], [5.018, 8.451, 9.928], [1.218, 8.852, 9.978], [6.092, 0.324, 10.126], [5.04, 5.172, 15.338], [0.003, 4.905, 6.04], [1.467, 10.311, 6.79], [2.9, 5.617, 5.835], [6.392, 8.9, 7.633], [5.436, 4.038, 5.919], [4.288, 3.674, 12.056], [3.125, 0.978, 16.496], [8.834, 1.838, 10.46], [0.161, 3.307, 5.887], [8.515, 2.015, 5.714], [5.908, 2.92, 9.909], [0.444, 1.862, 15.658], [9.843, 5.919, 14.134], [3.152, 2.63, 9.865], [0.427, 6.966, 13.558], [6.057, 1.497, 9.025], [7.073, 1.446, 6.145], [10.377, 5.223, 7.639], [4.625, 1.343, 8.343], [3.629, 8.592, 5.999], [8.756, 5.16, 9.878], [6.535, 8.962, 5.994], [9.963, 1.967, 6.417], [4.356, 5.309, 8.258], [1.581, 9.965, 12.342], [9.2, 5.596, 5.319], [3.442, 0.572, 14.931], [3.328, 10.522, 10.258], [5.023, 9.805, 10.82], [0.879, 0.957, 10.14], [1.372, 5.433, 5.367], [4.016, 4.548, 5.248], [2.956, 5.472, 7.46], [5.168, 4.098, 7.534], [2.117, 0.875, 7.864], [0.621, 8.263, 14.588], [3.246, 7.139, 5.427], [9.157, 5.873, 8.492], [8.972, 6.964, 17.228], [3.956, 7.743, 22.644], [1.179, 3.703, 13.92], [0.458, 10.557, 22.599], [5.566, 10.7, 18.549], [4.116, 9.429, 18.918], [0.458, 3.937, 21.109], [3.958, 9.189, 21.122], [9.345, 9.467, 16.918], [5.71, 5.352, 20.627], [2.128, 5.437, 18.437], [6.205, 10.049, 16.531], [3.905, 1.444, 18.771], [3.957, 3.936, 21.111], [5.207, 4.623, 16.874], [2.073, 8.95, 16.925], [5.71, 10.602, 20.637], [0.457, 5.303, 22.584], [7.455, 10.556, 22.598], [7.46, 5.304, 22.584], [2.208, 5.351, 20.628], [7.391, 7.964, 14.848], [8.855, 1.858, 17.855], [2.375, 10.444, 18.336], [7.455, 2.499, 22.64], [6.352, 7.251, 17.764], [7.455, 7.744, 22.643], [9.715, 4.414, 16.727], [5.707, 6.599, 22.214], [8.386, 1.367, 13.078], [3.956, 2.497, 22.642], [0.458, 9.191, 21.124], [0.1, 2.719, 17.4], [9.209, 5.356, 18.441], [2.208, 2.822, 20.827], [9.208, 8.076, 20.832], [7.457, 9.19, 21.123], [9.206, 10.603, 20.642], [5.493, 5.731, 18.574], [5.707, 8.076, 20.831], [2.207, 10.603, 20.64], [9.207, 6.598, 22.214], [9.206, 1.355, 22.223], [2.207, 6.598, 22.214], [0.506, 9.28, 18.98], [7.545, 8.384, 16.715], [0.457, 2.499, 22.639], [9.351, 10.649, 18.556], [5.707, 1.352, 22.221], [0.462, 6.601, 18.816], [0.297, 7.973, 17.37], [7.471, 6.917, 12.238], [3.934, 4.084, 18.995], [0.348, 4.058, 19.02], [4.298, 6.603, 15.269], [7.399, 4.643, 18.935], [9.206, 2.824, 20.828], [3.961, 10.555, 22.596], [-0.156, 1.468, 13.217], [3.958, 5.302, 22.584], [1.51, 6.422, 16.481], [2.117, 3.775, 17.07], [0.796, 1.176, 18.48], [2.669, 7.771, 15.281], [9.208, 5.351, 20.627], [5.706, 2.823, 20.828], [7.456, 3.938, 21.11], [2.208, 8.077, 20.832], [3.683, 6.586, 18.476], [3.936, 2.9, 17.356], [2.207, 1.354, 22.222], [7.441, 9.754, 18.909], [0.457, 7.743, 22.643], [2.84, 4.516, 13.371], [8.972, 6.812, 11.171], [4.982, 1.18, 14.668], [1.967, 6.355, 13.666], [4.112, 3.963, 14.731], [6.951, 8.627, 13.01], [5.678, 3.357, 13.498], [7.848, 6.211, 14.028], [7.868, 3.534, 10.715], [7.266, 2.896, 12.439], [-0.124, 9.504, 13.124], [0.544, 4.955, 15.389], [7.519, 1.333, 14.871], [2.46, 1.427, 13.965], [6.402, 4.988, 14.491], [8.437, 9.97, 12.706]]}, "notes_on_the_results": {"known_limit": "The melt's height was fixed by an assumed volume for each oxide, mostly near its crystal's, so the added thickness largely repeats that input, and says little about which volumes suit a glass. Also, the blank's own HfO₂ opens about two Si–O–Si bridges a cell, and leaves about four more oxygens on one Si, so a gain in bridges against the blank needn't mean that a layer makes any. "}, "run_times": ["melt and quench of 2 cells with the learned potential PET-MAD, 64 runs (160 atoms): 1,959 to 4,689 s each on 4 vCPUs (AMD EPYC, Intel Xeon).", "r²SCAN relaxation, 128 runs (160 atoms): 95 to 532 s each on 16 vCPUs (AMD EPYC, Intel Xeon).", "HSE06 single point, 4 runs (160 atoms): 400 to 609 s each on 16 vCPUs (AMD EPYC, Intel Xeon)."]}